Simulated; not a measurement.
{"formula": "Ba3SrBiO6", "space_group": "R-3", "property": "spin–orbit splittings at the band edges", "method": {"name": "r²SCAN with spin–orbit coupling", "program": "dft", "known_error": "In our tests on 11 semiconductors with no atom heavier than tellurium, r²SCAN's split-off energies were typically 5% under the measured ones (in Carrier and Wei, arXiv:cond-mat/0403409), while its gaps are usually too narrow, and its spin splittings have had only one test against measurement (Sakano et al., arXiv:1205.3005)."}, "notes": ["The bands, and so the gap, were made self-consistent with spin–orbit coupling, with no atom moved.", "The crystal has an inversion, which with time reversal keeps every level twofold, so no band's spins are split.", "Coordinates of k are in the reciprocal axes of the conventional cell."], "structure": {"cell": {"a": 10.605, "c": 12.554}, "sites": [["Ba", "18f", 0.0043, 0.3608, 0.2489], ["Sr", "6c", 0, 0, 0.2524], ["Bi", "3a", 0, 0, 0], ["Bi", "3b", 0, 0, 0.5], ["O", "18f", 0.0183, 0.1858, 0.3837], ["O", "18f", 0.0273, 0.8525, 0.899]], "relaxed_in": "r²SCAN", "starting_structure": "a guess, made by putting other elements into another crystal's structure, and relaxing or resizing it with learned potentials"}, "values": {"r²SCAN_gap_without_the_coupling_eV": 0.77, "r²SCAN_gap_with_the_coupling_eV": 0.77, "valence_top_at": "near k = (0, 1, 0.47)", "conduction_bottom_at": "Γ", "valence_spin_splitting_meV": 0, "valence_spin_splitting_coefficient_α_eV_Å": 0, "conduction_spin_splitting_meV": 0, "conduction_spin_splitting_coefficient_α_eV_Å": 0}, "ground_state": {"method": "r²SCAN", "program": "dft", "energy_above_hull_meV_per_atom": 7, "magnetic_order": "none"}, "notes_on_the_results": {"notes": ["Without the coupling, neither edge is a threefold level that lies clear of the other bands, so no split-off energy is given.", "The remaining notes are on the crystal's structure and ground state.", "At its size, the gap in r²SCAN is typically 20 to 40% too narrow, by our tests, and can be under half the real one."]}, "run_times": {"this_property": ["r²SCAN+SOC single point with band energies (22 atoms, 54 k-points, with a search for the band edges over many further k-points): 27 s on 16 vCPUs (AMD EPYC)."]}}